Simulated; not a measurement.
{"formula": "Ag5Al7", "space_group": "Pm", "property": "Bader charges", "method": {"name": "r²SCAN, with Bader's analysis of the density", "program": "our DFT code", "known_error": "In our tests on over 100 crystals, our DFT code's and VASP's mean charges of an element differed by 0.01 e in the median, and by about 0.3 e at most, in perchlorates, where our DFT code's match a calculation with all the electrons."}, "notes": ["Sites are numbered by element in the order of the structure's list, and are given only where an element's atoms differ by 0.05 e or more.", "A Bader charge is not an oxidation state: in a salt it's usually smaller, and in an alloy it also counts how the atoms share the space.", "Our own script averages the atoms' charges, and gives any maximum of the density on a bond between two like atoms of a non-metal or metalloid to those atoms.", "Electrons between the atoms, as in an electride, count as an atom's unless the density has a maximum there."], "structure": {"cell": {"a": 5.663, "b": 3.952, "c": 9.251, "beta": 107.82}, "sites": [["Ag", "1a", 0, 0, 0], ["Ag", "1a", 0.1876, 0, 0.3433], ["Ag", "1a", 0.4915, 0, 0.9953], ["Ag", "1b", -0.0017, 0.5, 0.5174], ["Ag", "1b", 0.8278, 0.5, 0.1783], ["Al", "1a", 0.3391, 0, 0.673], ["Al", "1a", 0.6728, 0, 0.3361], ["Al", "1a", 0.8284, 0, 0.6744], ["Al", "1b", 0.1644, 0.5, 0.8384], ["Al", "1b", 0.3277, 0.5, 0.1691], ["Al", "1b", 0.5036, 0.5, 0.5087], ["Al", "1b", 0.6691, 0.5, 0.8444]], "relaxed_in": "r²SCAN", "starting_structure": "a calculated one from the Alexandria database"}, "values": {"mean_charges_e": {"Ag": -0.74, "Al": 0.53}, "charges_of_unlike_sites_e": {"Ag1": -0.71, "Ag2": -0.74, "Ag3": -0.77, "Ag4": -0.93, "Ag5": -0.52, "Al1": 0.33, "Al2": 0.71, "Al3": 0.31, "Al4": 0.54, "Al5": 0.74, "Al6": 0.54, "Al7": 0.51}, "mean_basin_volumes_Å3": {"Ag": 20.0, "Al": 13.8}}, "ground_state": {"method": "r²SCAN", "program": "our DFT code", "energy_above_hull_meV_per_atom": 43, "magnetic_order": "none"}, "notes_on_the_results": {"notes": ["The remaining notes are on the crystal's structure and ground state.", "Another structure of this formula, one from Alexandria in space group Amm2, lies 8 meV per atom below the crystal."]}, "run_times": {"this_property": ["Our DFT code, r²SCAN single point with Bader charges (12 atoms, 432 k-points): 18 s on 16 vCPUs (Intel Xeon)."]}}